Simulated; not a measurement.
{"property": "binding of a point defect to a dislocation", "host": "ZnO", "host_structure": "wurtzite", "dislocation": "perfect basal screw dislocation", "burgers_vector": "1/3⟨11-20⟩, 3.24 Å long", "line": "⟨11-20⟩", "form": "shuffle set, in the middle of a six-membered ring (rings as seen along the line)", "defect": "F in place of O", "series": ["Substitutes for O, and its vacancy, at the perfect basal screw dislocation (shuffle set) in ZnO, by defect", "F in place of O at the dislocations of ZnO, by dislocation"], "definition": "The defect's energy in the perfect crystal less that at its best place found at the core, each over the same cell without it, so that a positive value means attraction. The defect is defined by the atoms added and removed, and may take any shape. The main value has the Fermi level at the middle of each method's own gap, and on each side the charge that HSE06 makes stable there, among those found. The cores' own bands keep their filling.", "cell": "A periodic cell of 576 atoms, 12.9 Å long along the line, has two straight dislocations of opposite sign. Each lies 16 Å from the nearest other, and the cell was strained to cancel its mean stress, except along the line. They were begun undissociated, and the cell is too small for widely split partials. One dislocation takes the defect.", "method": "Plane-wave PAW DFT in our DFT code, at 0 K, with no vibrations or spin–orbit coupling. Every run has a cutoff of 330 eV (the middle of its fade, and below the program's default for many elements) and Gaussian smearing of 0.01 eV. r²SCAN relaxed the structures, at its own lattice. The values in HSE06 and a dielectric-dependent r²SCAN hybrid (23.0% exact exchange, which is 1/ε∞ in r²SCAN) are single points on those. Each supercell's energy follows our DFT code's search for lower electronic states, magnetic ones included. The reference is a perfect supercell of 576 atoms with the same length along the line. Forces are under 0.02 eV/Å, at the k-point (¼, ¼, ¼). Charged cells have Kumagai and Oba's correction, with r²SCAN's static permittivity (a mean of 9.1), and the two cells are aligned by the potential at the atoms farthest from the cores. A charge counts only where our own test finds its carriers bound to the defect, and not spread through the cell or along a core. A carrier that only a hybrid's own relaxation would trap is missed.", "search": "At the core the learned potential PET-MAD made 58 relaxations, from unlike sites and from random leaps. At each charge of the main search another learned potential relaxed 38 starts. DFT relaxed 10 structures: the lowest of those and some sites picked for their strain or bonding, and at other charges its own lowest and some with a bond opened. The perfect crystal was searched likewise, with 3 in DFT.", "known_errors": "This kind of calculation missed its small check against measurements. In Si, r²SCAN binds neutral O 44% and neutral B 90% more strongly than measured, and neutral Au 53% more weakly, though measurements average over sites. A weaker check of sites, mostly against images of nitride alloys, passed with 9 of 10: in eight cases in GaN, AlN and diamond (four from one experiment) r²SCAN puts the solute on the observed side of the core, as its size alone would, and in GaN it picks the dislocation that gathers more Al, but not the one that gathers more Mg. Binding energies in other hosts, and the charge levels, are unchecked. In 15 repeats, a cell with 1.8 times the atoms changed r²SCAN's binding by 0.025 eV (3%) on average, and by up to 0.08 eV (20%) for a charged dopant in GaAs. In 5, a longer line changed it by 0.016 eV (1%) on average. In 29 random cases, two searches from different seeds, one twice as wide and neither with exchanges of atoms, gave main values within 0.05 eV in 25. For a vacancy and an interstitial in SiC they differed by 0.6 and 0.7 eV (19 and 66%). In 6 cases the energy at some charge differed by over 0.1 eV, so the other charges and the levels are less sure. On 67 bindings in 14 semiconductors, r²SCAN in VASP differed by 0.024 eV (2%) on average, and at most by 0.18 eV (43%), for Cu in InP. That leaves out five in which VASP ended in another spin state, and those in which it gave no value. In 58 tests of r²SCAN, PBEsol and RPBE on small cells, these settings gave forces within 0.5% of those at 600 eV with the default cores.", "charge": {"at_the_core": 1, "in_the_perfect_crystal": 1}, "binding_energy_eV": {"r²SCAN": 0.36, "HSE06": 0.38, "dielectric-dependent r²SCAN hybrid": 0.4}, "agreement": "All find attraction. They span 0.04 eV, or 11% of their mean size.", "by_charge": {"+1": {"r²SCAN at the core": "4 Zn at 2.12–2.60 Å, 0.0 μB", "r²SCAN in the perfect crystal": "4 Zn at 2.16–2.20 Å, 0.0 μB", "binding_eV": {"r²SCAN": 0.36, "HSE06": 0.38}}, "0": {"r²SCAN at the core": "leaves electrons in a band", "r²SCAN in the perfect crystal": "leaves electrons in a band"}, "−1": {"r²SCAN at the core": "leaves electrons in a band", "r²SCAN in the perfect crystal": "leaves electrons in a band"}}, "charge_levels": {"about": "Transitions between the charges that count, in eV above the perfect crystal's valence edge, so with no shallow, hydrogen-like ones. HSE06 has only the charges that r²SCAN makes stable, or nearly so, in or near its gap, at the core or in the crystal. The core's are given only within the window in which the clean core stays neutral, as judged by the clean array's bands and by opening a bond to trap two carriers, with like trials of one.", "r²SCAN": {"crystal's_gap": 1.26, "in_the_perfect_crystal": "none found", "window": [0.01, 1.19], "at_the_core": "none found", "binding_eV_with_the_Fermi_level_at_the_window's_ends": [0.36, 0.36]}, "HSE06": {"crystal's_gap": 2.54, "in_the_perfect_crystal": "none found", "window": [0.03, 2.46], "at_the_core": "none found", "binding_eV_with_the_Fermi_level_at_the_window's_ends": [0.38, 0.38]}}, "by_place": {"about": "r²SCAN's binding at each unlike place that it relaxed, with the charge +1 there and in the perfect crystal.", "columns": ["x from the core's middle (Å)", "y", "the clean site's volume (% over the crystal's)", "nearest atoms", "binding (eV)"], "rows": [[0.8, 1.2, 0.6, "4 Zn at 2.12–2.60 Å", 0.36], [-0.8, -1.6, -0.6, "3 Zn at 2.04–2.15 Å", 0.34], [1.9, -1.6, -2.6, "4 Zn at 2.09–2.31 Å", 0.28], [7.4, 8.8, -0.3, "4 Zn at 2.17–2.19 Å", 0.01, "between the dislocations"]]}, "structures_in_r²SCAN": {"about": "Of the main states. Atoms are given in Å from the guest, with z along the line, and at the core y normal to (0001). The crystal's nearest neighbours are 1.97 Å apart. A Löwdin charge depends on its basis, and suits only a comparison of the two places.", "clean_core": {"period_ang": 3.24, "in_6.47_ang_of_line": {"rings_of_3_4_5_or_7_atoms": {}, "atoms_without_their_four_usual_neighbours": {}}, "shortest_and_longest_bonds_ang": {"Zn–O": [1.96, 2.06]}, "least_and_greatest_bond_angle_deg": [88, 132]}, "at_the_core": {"ang_from_the_core's_middle": 1.4, "clean_site's_Voronoi_volume_percent_over_the_crystal's": 0.6, "clean_site's_neighbours": {"Zn": 4}, "electron's_potential_energy_at_the_clean_site_over_the_far_atoms'_eV": 0.11, "nearest_atoms": "4 Zn at 2.12–2.60 Å", "ang_off_its_site": 0.17, "host_atoms_that_moved_over_0.3_bonds": 0, "Lowdin_charge_e": -0.73, "moment_added_to_the_cell_muB": 0.0, "charge_correction_eV": 0.1, "atoms": ["F 0.00 0.00 0.00", "Zn 1.04 0.58 1.75", "Zn 1.04 0.53 -1.84", "Zn -2.00 0.56 0.85", "Zn 0.04 -2.41 -0.97", "O -2.75 -0.14 -0.80", "O 0.98 -2.66 0.69", "O 0.98 2.43 -1.43", "Zn 0.03 3.09 0.19", "O 2.79 -0.12 1.36", "Zn -1.82 0.47 -2.50", "O -1.81 2.47 0.63", "Zn 0.00 -2.07 2.37", "O -0.07 -0.15 3.17", "O 0.98 2.51 1.82", "O -0.04 -0.18 -3.29", "O 2.83 -0.15 -1.87", "Zn -2.73 -2.06 -0.11", "O -1.74 -2.66 1.55"]}, "in_the_perfect_crystal": {"nearest_atoms": "4 Zn at 2.16–2.20 Å", "ang_off_its_site": 0.0, "host_atoms_that_moved_over_0.3_bonds": 0, "Lowdin_charge_e": -0.73, "moment_added_to_the_cell_muB": 0.0, "charge_correction_eV": 0.1, "atoms": ["F 0.00 0.00 0.00", "Zn 1.03 0.68 -1.78", "Zn 1.03 0.68 1.78", "Zn -2.06 0.68 0.00", "Zn 0.00 -2.20 0.00", "O -1.86 2.60 0.00", "O 0.93 2.60 -1.61", "O 0.93 2.60 1.61", "O 0.94 -2.60 -1.63", "O -1.88 -2.59 0.00", "O 0.94 -2.59 1.63", "O -0.01 -0.01 -3.24", "O -0.01 -0.01 3.24", "O 2.81 -0.01 -1.61", "O 2.81 -0.01 1.61", "O -2.80 -0.01 -1.63", "O -2.80 -0.01 1.63", "Zn 0.00 3.25 0.00"]}}, "run_times": ["r²SCAN relaxation of the host alone in the dipole's cell, with a search for lower electronic states, in our DFT code (576 atoms): 30 s on one H100.", "a search of a defect's sites and shapes, with the learned potential PET-MAD, 2 runs (576 atoms): 260 to 305 s each on 16 vCPUs (AMD EPYC).", "r²SCAN relaxation of the defect in the dipole's cell, with a search for lower electronic states, in our DFT code, 10 runs (576 atoms): 29 to 41 s each on one H100.", "relaxations with a learned potential, and not DFT, 6 runs (576 atoms): 4 to 11 s each on one shared H100.", "HSE06 single point of the defect in the dipole's cell, with a search for lower electronic states, in our DFT code, 2 runs (576 atoms): 63 to 64 s each on one H100.", "HSE06 single point of the host alone in the dipole's cell, with a search for lower electronic states, in our DFT code (576 atoms): 65 s on one H100.", "r²SCAN relaxation of carriers that the clean core traps, in the dipole's cell, with a search for lower electronic states, in our DFT code, 4 runs (576 atoms): 35 to 72 s each on one H100.", "dielectric-dependent r²SCAN hybrid single point of the defect in the dipole's cell, with a search for lower electronic states, in our DFT code (576 atoms): 84 s on one H100.", "dielectric-dependent r²SCAN hybrid single point of the host alone in the dipole's cell, with a search for lower electronic states, in our DFT code (576 atoms): 84 s on one H100.", "r²SCAN relaxation of the host alone in the perfect supercell, with a search for lower electronic states, in our DFT code (576 atoms): 26 s on one H100.", "r²SCAN relaxation of the defect in the perfect supercell, with a search for lower electronic states, in our DFT code, 3 runs (576 atoms): 34 to 41 s each on one H100.", "HSE06 single point of the defect in the perfect supercell, with a search for lower electronic states, in our DFT code (576 atoms): 63 s on one H100.", "HSE06 single point of the host alone in the perfect supercell, with a search for lower electronic states, in our DFT code (576 atoms): 68 s on one H100.", "dielectric-dependent r²SCAN hybrid single point of the defect in the perfect supercell, with a search for lower electronic states, in our DFT code (576 atoms): 78 s on one H100.", "dielectric-dependent r²SCAN hybrid single point of the host alone in the perfect supercell, with a search for lower electronic states, in our DFT code (576 atoms): 78 s on one H100."]}